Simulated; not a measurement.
{"series": "Capture at the (0/-1) level of Ga_Si in SiGe, ordered as zinc blende (the real alloy is random), alone and with a neighbouring defect", "what_changes": "the neighbour", "about": "These values are gathered from the members' own records, and the series may have further members that aren't given here. A pair of members is compared in the methods that have both. The methods disagree on it if two put it in opposite orders, each by more than any stated margin, and it's otherwise too close to tell if one is within that margin. Signs are counted likewise. A percentage is null where the mean size is within the margin. Agreement between methods doesn't show that they're right.", "quantities": [{"quantity": "the level above the valence band, in eV", "methods_and_checks": ["DFT, in supercells of 120 to 224 sites, with the screened hybrid HSE06, r²SCAN with 1/ε∞ of exact exchange (DD-r²SCAN), the middle-range hybrid HISS and plain r²SCAN. Each has its own band edges and its own curves, along the line between the two charges' minima. A small v is a vacancy. HSE06's levels passed their lab check, missing 55 measured ones, mostly in Si, Ge and GaN, by 0.13 eV on average (10% of the gap), while HISS's and r²SCAN's failed it. HSE06's differences within a host missed by 0.14 eV, nearly their own mean size, its only three in oxides were about 0.4 eV too shallow, and no gate oxide or silicon nitride was checked."], "members": [{"member": "Ga_Si–v_Ge", "note": "Its own record has further notes. The search for starts, in HSE06 or r²SCAN, met a state well under its own lowest Ga_Si–v_Ge(0), at this charge or another, in which the host had rearranged further or another defect had formed. That state wasn't taken as a start. The search for starts, in HSE06 or r²SCAN, met a state well under its own lowest Ga_Si–v_Ge(-1), at this charge or another, in which the host had rearranged further or another defect had formed. That state wasn't taken as a start.", "HSE06": 0.43, "DD-r²SCAN": 0.4, "HISS": 0.56}, {"member": "Ga_Si–v_Si", "note": "Its own record has further notes. The search for starts, in HSE06 or r²SCAN, met a state well under its own lowest Ga_Si–v_Si(-1), at this charge or another, in which the host had rearranged further or another defect had formed. That state wasn't taken as a start.", "HSE06": 0.28, "DD-r²SCAN": 0.23, "r²SCAN": 0.16}, {"member": "Ga_Si–Ga_Si", "note": "Its own record has further notes.", "HSE06": 0.09, "HISS": 0.1}]}, {"quantity": "the mean of the two charges' relaxation energies, in eV"}, {"quantity": "the classical barrier to capturing an electron, in eV, where the level is in the gap and the curves give one under 2.5", "methods_and_checks": ["DFT, in supercells of 120 to 224 sites, with the screened hybrid HSE06, r²SCAN with 1/ε∞ of exact exchange (DD-r²SCAN), the middle-range hybrid HISS and plain r²SCAN. Each has its own band edges and its own curves, along the line between the two charges' minima. A small v is a vacancy. These missed their lab check: half of 16 in HSE06 were 0.12 to 2.3 eV where the measured activation energy is under 0.09, so a high one doesn't show that the real capture is slow."], "members": [{"member": "Ga_Si–v_Ge", "note": "Its own record has further notes. HSE06's, HISS's and r²SCAN's rest on an extended curve."}, {"member": "Ga_Si–v_Si", "note": "Its own record has further notes. HSE06's is not found, as the level stops moving. r²SCAN's rests on an extended curve."}, {"member": "Ga_Si–Ga_Si", "note": "Its own record has further notes. HSE06's is over 2.5."}]}, {"quantity": "the classical barrier to capturing a hole, in eV, where the level is in the gap and the curves give one under 2.5", "methods_and_checks": ["DFT, in supercells of 120 to 224 sites, with the screened hybrid HSE06, r²SCAN with 1/ε∞ of exact exchange (DD-r²SCAN), the middle-range hybrid HISS and plain r²SCAN. Each has its own band edges and its own curves, along the line between the two charges' minima. A small v is a vacancy. These missed their lab check: half of 16 in HSE06 were 0.12 to 2.3 eV where the measured activation energy is under 0.09, so a high one doesn't show that the real capture is slow."], "members": [{"member": "Ga_Si–v_Ge", "note": "Its own record has further notes. HSE06's is 0.2 to 0.7, by where the extension begins. HISS's rests on an extended curve. In HSE06 the range of the hole's barrier includes an extension from a point at which two orbitals seem to mix, which tends to be too high."}, {"member": "Ga_Si–v_Si", "note": "Its own record has further notes. HSE06's is 0.5 to 1.1, by where the extension begins. r²SCAN's rests on an extended curve."}, {"member": "Ga_Si–Ga_Si", "note": "Its own record has further notes. HSE06's and HISS's rest on an extended curve."}]}]}